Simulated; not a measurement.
{"formula": "Li2SO4·H2O", "space_group": "P2_1", "property": "the electronic and static permittivities, Born charges and optical vibrations at Γ", "method": {"name": "the dielectric response, starting from the crystal as relaxed in PBE+D3", "program": "our DFT code", "run_in": "PBE+D3", "as_run": ["Our DFT code calculated the response to a field and the vibrations at Γ by perturbation theory in PBE+D3, for the relaxed crystal."], "by_quantity": ["birefringence: PBE+D3, of the electrons alone, at long wavelengths; in size", "refractive index: PBE+D3, of the electrons alone, at long wavelengths"], "in_general": "Perturbation theory gives the electronic permittivity and, except in most magnets, the Born charges. Where it can't take the ground state's functional, another stands in. Harmonic vibrations give the ions' part. Against measurements, r²SCAN's electronic permittivity was typically 5% off (HSE06's 2%), at worst 31% high or 66% low, and the top frequency 3%. Across 120 crystals, r²SCAN's static permittivity was typically 4% off below 20, and 21% above. Our DFT code gives the electrons' response and force constants. A repeat uses VASP. Our own scripts take slopes where runs give only forces or Berry phases, impose symmetry and sum rules, find the modes, and apply Gonze and Lee's formulas."}, "notes": ["Our DFT code calculated the response to a field and the vibrations at Γ by perturbation theory in PBE+D3, for the relaxed crystal."], "structure": {"cell": {"a": 5.453, "b": 4.807, "c": 8.137, "beta": 107.06}, "sites": [["Li", "2a", 0.0592, 0, 0.3953], ["Li", "2a", 0.1976, 0.5076, 0.0088], ["H", "2a", 0.4737, 0.9005, 0.3153], ["H", "2a", 0.4944, 0.6435, 0.5449], ["S", "2a", 0.2106, 0.0093, 0.7924], ["O", "2a", 0.0565, 0.1193, 0.6212], ["O", "2a", 0.1083, 0.1282, 0.9291], ["O", "2a", 0.1829, 0.6995, 0.7913], ["O", "2a", 0.4152, 0.969, 0.4111], ["O", "2a", 0.4832, 0.0906, 0.8244]], "relaxed_in": "PBE+D3", "starting_structure": "a measured one from the Crystallography Open Database"}, "values": {"electronic_permittivity": 2.29, "static_permittivity": 5.7, "refractive_index": 1.512, "birefringence": 0.039, "lowest_optical_vibration_at_Γ_in_cm⁻¹": 73, "highest_vibration_at_Γ_without_the_longitudinal_shift_in_cm⁻¹": 3523, "highest_vibration_at_Γ_with_the_longitudinal_shift_in_cm⁻¹": 3538}, "notes_on_the_results": {"notes": ["Electronic permittivity ε∞, with the ions held: 2.34 along b, and from 2.23 to 2.29 in the plane of a and c, with a mean of 2.29. Well below the gap and above the vibrations, the mean gives a refractive index of 1.512, and the birefringence is 0.039.", "Born charges in e, as means over directions, with their range over an element's sites: Li +1.05 to +1.09, H +0.54, S +3.33, O −1.39 to −1.02.", "Static permittivity, with the ions free and the cell held: 8.20 along b, and from 4.22 to 4.73 in the plane of a and c, with a mean of 5.72. Of the 3.43 that the ions add to the mean, 0.66 comes from the vibration at 73 cm⁻¹ (kinetic energy 82% O and 11% H) and 0.31 from that at 360 cm⁻¹ (68% Li and 31% O). The polar vibrations' mean frequency, weighted by what each adds and taken over inverse squares, is 144 cm⁻¹.", "Optical vibrations at Γ, without the longitudinal shift, run from 73 to 3523 cm⁻¹, and number 57. The lowest one's kinetic energy is 82% O and 11% H, and the highest one's 93% H. With the field that a long polar wave brings, the highest frequency in any direction is 3538 cm⁻¹."]}, "run_times": {"this_calculation": ["Our DFT code, PBE+D3 DFPT Γ-point phonons, permittivity and Born charges with their ground state (20 atoms, 48 k-points): 2.2 min on 16 vCPUs (AMD EPYC)."]}}